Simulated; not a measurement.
{"series": "Rh adatoms on metals' bcc (110) faces", "what_changes": "the substrate's metal", "about": "These values are gathered from the members' own records, and the series may have further members that aren't given here. A pair of members is compared in the methods that have both. The methods disagree on it if two put it in opposite orders, each by more than any stated margin, and it's otherwise too close to tell if one is within that margin. Signs are counted likewise. A percentage is null where the mean size is within the margin. Agreement between methods doesn't show that they're right.", "quantities": [{"quantity": "barrier for hopping, in the easiest direction, in eV", "methods_and_checks": ["Plane-wave PAW in the DFT code. Sites and paths were searched on a learned potential that was corrected to each member's first method, and were converged in every semilocal one, while any hybrid's values are single points. A barrier for hopping is the highest saddle on the lowest route that was found from the adatom's lowest site to a copy of it, less that site's energy. On flat faces, mostly of metals, r²SCAN+rVV10's barriers have a median error of 26% against 87 measurements, which misses our mark of 20%."], "members": [{"member": "V(110)", "note": "Its own record lists a doubt.", "PBEsol": 0.382, "r²SCAN+rVV10": 0.353, "RPBE": 0.372}, {"member": "Fe(110)", "RPBE": 0.355, "r²SCAN+rVV10": 0.384}, {"member": "Nb(110)", "r²SCAN+rVV10": 0.49, "PBEsol": 0.511, "RPBE": 0.473}, {"member": "Mo(110)", "r²SCAN+rVV10": 0.657, "PBEsol": 0.668, "RPBE": 0.599}, {"member": "Ta(110)", "r²SCAN+rVV10": 0.626, "PBEsol": 0.628, "RPBE": 0.592}, {"member": "W(110)", "r²SCAN+rVV10": 0.767, "PBEsol": 0.759, "RPBE": 0.691}], "agreement": {"margin": 0.02, "RPBE against r²SCAN+rVV10": {"on_each_member's_sign": {"agree": 6, "disagree": 0}, "on_each_pair's_order": {"agree": 13, "disagree": 0, "too_close_to_tell": 2}, "mean_difference": -0.0325, "mean_absolute_difference_as_percent_of_the_mean_size": 7.1, "mean_absolute_difference_in_changes_between_members_as_percent_of_their_mean_size": 19.9}, "PBEsol against r²SCAN+rVV10": {"on_each_member's_sign": {"agree": 5, "disagree": 0}, "on_each_pair's_order": {"agree": 10, "disagree": 0}, "mean_difference": 0.011, "mean_absolute_difference_as_percent_of_the_mean_size": 2.5, "mean_absolute_difference_in_changes_between_members_as_percent_of_their_mean_size": 9.3}}}, {"quantity": "adsorption energy, in eV", "methods_and_checks": ["Plane-wave PAW in the DFT code. Sites and paths were searched on a learned potential that was corrected to each member's first method, and were converged in every semilocal one, while any hybrid's values are single points. An adsorption energy is from the clean slab and the free atom, and is negative where the atom binds. Against 26 measured adsorption energies of metal atoms, nearly all on metals, r²SCAN+rVV10's median error is 26% (0.53 eV; always guessing the measured median gives 15%), and it binds too strongly in 21. That misses our mark of 10%."], "members": [{"member": "V(110)", "note": "Its own record lists a doubt.", "PBEsol": -7.247, "r²SCAN+rVV10": -6.295, "RPBE": -5.96}, {"member": "Fe(110)", "RPBE": -4.845, "r²SCAN+rVV10": -5.753}, {"member": "Nb(110)", "r²SCAN+rVV10": -6.162, "PBEsol": -6.878, "RPBE": -5.631}, {"member": "Mo(110)", "r²SCAN+rVV10": -6.005, "PBEsol": -6.81, "RPBE": -5.458}, {"member": "Ta(110)", "r²SCAN+rVV10": -6.775, "PBEsol": -7.444, "RPBE": -6.173}, {"member": "W(110)", "r²SCAN+rVV10": -6.41, "PBEsol": -7.173, "RPBE": -5.835}], "agreement": {"margin": 0.02, "all methods": {"on_each_member's_sign": {"agree": 6, "disagree": 0}, "on_each_pair's_order": {"agree": 14, "disagree": 1}}, "RPBE against r²SCAN+rVV10": {"on_each_member's_sign": {"agree": 6, "disagree": 0}, "on_each_pair's_order": {"agree": 14, "disagree": 1}, "mean_difference": 0.583, "mean_absolute_difference_as_percent_of_the_mean_size": 9.4, "mean_absolute_difference_in_changes_between_members_as_percent_of_their_mean_size": 48.1}, "PBEsol against r²SCAN+rVV10": {"on_each_member's_sign": {"agree": 5, "disagree": 0}, "on_each_pair's_order": {"agree": 9, "disagree": 1}, "mean_difference": -0.781, "mean_absolute_difference_as_percent_of_the_mean_size": 12.3, "mean_absolute_difference_in_changes_between_members_as_percent_of_their_mean_size": 36.6}}}]}